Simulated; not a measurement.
{"formula": "Ag6CoF12", "space_group": "P-1", "property": "magnetic moments under pressure", "method": {"name": "r²SCAN+U (U = 2.3 eV on Co), from cells of slightly less and more volume with the shape and atoms relaxed, at 0 K", "program": "dft", "known_error": "In our tests of r²SCAN on three strongly magnetic metals, the net moment's fall with pressure was within 12% of the measured one in two of them, but three times too small in YFe₂, and in 29 crystals whose d ln m/d ln V was 1 or more, another meta-GGA found no magnetic order in half, and typically differed by a factor of two in the rest."}, "notes": ["The remaining notes are on the crystal's structure and ground state.", "r²SCAN+U can choose the wrong magnetic order, or give one to a crystal that really has none.", "With a U, an order of the d orbitals can distort a crystal far more than it really does."], "caution": "The crystal's structure or ground state is in some doubt; see the notes after the results.", "values": {"log_moment_slope_with_log_volume": 0.1, "hydrostatic_bulk_modulus_GPa": 65.1}, "structure": {"cell": {"a": 6.581, "b": 6.588, "c": 6.616, "alpha": 99.61, "beta": 100.1, "gamma": 100.07}, "sites": [["Ag", "2i", 0.1427, 0.2931, 0.5889], ["Ag", "2i", 0.2974, 0.5998, 0.1397], ["Ag", "2i", 0.4003, 0.8582, 0.7046], ["Co", "1a", 0, 0, 0], ["F", "2i", 0.0184, 0.9334, 0.7054], ["F", "2i", 0.0672, 0.2847, 0.9856], ["F", "2i", 0.1626, 0.627, 0.4223], ["F", "2i", 0.2949, 0.9809, 0.0679], ["F", "2i", 0.3686, 0.5664, 0.8195], ["F", "2i", 0.4196, 0.164, 0.6125]], "relaxed_in": "r²SCAN+U (U = 2.3 eV on Co)", "starting_structure": "a calculated one from the Alexandria database"}, "ground_state": {"method": "r²SCAN+U", "program": "dft", "energy_above_hull_meV_per_atom": 3, "magnetic_order": "ferrimagnetic"}, "notes_on_the_results": {"notes": ["With 2% less and more volume (steps of 0.02 in ln V), and the shape and atoms relaxed, in the same magnetic order, the pressure changes by +1.41 and −1.20 GPa, which is a bulk modulus of 65.1 GPa. Each 1% of volume changes a by 0.35%, b by 0.38% and c by 0.43%, and the angles too.", "The integral of the spin density's size, which is 0.35 μB per atom, changes by −0.17% when squeezed and by +0.22% when stretched, so d ln m/d ln V is 0.10. The net moment doesn't change.", "The remaining notes are on the crystal's structure and ground state.", "The crystal's relaxation began in space group R-3 with 19 atoms in the primitive cell, and didn't keep that symmetry.", "The crystal comes out as a metal with its U, which suits insulators: a U favours moments, and an order of charges or orbitals that would open a gap can be missed."]}, "run_times": {"this_property": ["r²SCAN+U relaxation in a fixed cell, 9 runs (19 atoms, 392 k-points, spin-polarised): from 3.6 min (3 steps) to 9.3 min (6 steps) on 16 vCPUs (AMD EPYC), summing to 55 min."]}}